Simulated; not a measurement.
{"material": "amorphous SiO₂/largely crystalline HfO₂ with an oxide layer of 75% Mo and 25% Ti", "family": "dipole layers between amorphous silica and largely crystalline hafnia", "design": {"dopant": "Mo", "codopant": "Ti", "share": 25}, "added_cations_1e14_per_cm2": {"Mo": 5.44, "Ti": 1.81}, "method": "Learned potentials made this structure. NEP89 quenched the two films, and PET-MAD relaxed them, and then, with every mass set to 25 u, melted the middle of the stack at 5000 K, held it at 3200 K for 4.5 ps, cooled it to 1400 K in 9 ps and then to 100 K, and relaxed it. r²SCAN at 500 eV (PAW, Γ point, dipole correction) then relaxed it for up to 12 steps, towards 0.12 eV/Å. Atoms tagged 0 stayed where the potentials put them, and those tagged 2 moved as one body. The undoped stacks' and crystalline oxides' values were calculated beforehand in the DFT code, with the same PAW files. A threshold shift is the vacuum step of a blank, which is the same stack with a layer of HfO₂, less this stack's.", "check_against_measurements": "This method missed its check: for six elements, differences between mean shifts were 0.32 V off, where 0.25 was allowed and predicting no change gives 0.44. That supports a large change's direction, and not its size. The other quantities are unchecked. No measured shift was compared for Mo. Measured with Ti alone, in other stacks: about +0.25 V for 1 nm of its oxide (Maeng et al., Applied Physics Letters 96, 082905, 2010).", "limits": "There is no silicon channel, gate metal or fixed charge, and the layer was put at the interface by hand. The potentials have no explicit long-range electrostatics. PET-MAD's energies favour large dipoles more than r²SCAN's do, so it probably exaggerates differences between layers. The slab's free faces can set its gap. The melt's height is fixed by an assumed volume for each oxide, which the added thickness mostly repeats.", "note": "This is one small glass. Its step scatters from glass to glass by 0.6 to 1.2 V, depending on the layer, so only the mean of many is a prediction. A state's shares are as the DFT code divides it among the atoms, and another division would give other shares.", "zero_of_the_shifts": "The blank only adds HfO₂ to HfO₂, which should shift nothing, yet its vacuum step lies 0.26 ± 0.05 V from that of the stack with no layer, for an unknown cause. So the zero of these shifts is unsure by about that much, and those from the blank were mostly more negative than the measured ones.", "threshold_shift_of_all_cells_V": {"mean": -0.298, "standard_error": 0.073, "cells": 119, "mean_from_the_stack_with_no_layer": -0.015}, "r2SCAN": {"vacuum_step_hafnia_less_silica_eV": -0.555, "slab_gap_eV": 1.787, "highest_filled_state_shares": {"O": 0.95, "Si": 0.0, "Hf": 0.05, "Ti": 0.0, "Mo": 0.0}, "lowest_empty_state_shares": {"O": 0.35, "Si": 0.0, "Hf": 0.02, "Ti": 0.02, "Mo": 0.61}, "threshold_shift_V": -0.833, "largest_force_left_eV_per_angstrom": 0.106, "dopants": {"Mo": {"effective_coordination_number": 4.09, "oxygen_bond_angstrom": 1.796, "share_of_its_oxygens_on_Si": 0.04, "share_of_its_oxygens_on_Hf": 0.65}, "Ti": {"effective_coordination_number": 4.16, "oxygen_bond_angstrom": 1.867, "share_of_its_oxygens_on_Si": 0.0, "share_of_its_oxygens_on_Hf": 0.8}}, "Si_O_Si_bridges": 47, "oxygens_on_one_Si": 2, "O_O_bonds": 0}, "structure_from_the_learned_potentials": {"cell_angstrom": [10.5, 10.5, 30.0], "elements": "O O O Si O O Si Si O O O O O O Si O O Si Si O O O Si O O Si Si Si Si O O O Si Si O O O O O O O O O Si O Si O O O O O O Si Si Si O Si O Si O Si O O Si O Si Si O O O O O O O Hf O O O Hf O O O Hf O O O O Hf Hf Hf O Hf Hf Hf O Hf Hf O Hf O Hf Hf O O O Hf Hf O O O O O Hf O O O Hf O O O Hf Hf O Hf O Hf Hf O O O O O O O O O Hf O O O O O O O O O Ti O O O O O Mo Mo O O Ti O O O O Mo Mo O O O O O Mo O O O O Mo", "tags": "001010111011001110000110000011110101011110001100110011000111111100001100212122211211121222112121112111212212211112122212222121111112221122221212111111111111111111111111111111", "positions_angstrom": [[1.993, 1.491, 8.674], [4.124, 2.274, 7.277], [1.757, 9.191, 12.132], [9.264, 4.665, 5.753], [8.701, 8.688, 9.539], [5.684, 2.677, 5.246], [4.699, 9.872, 9.284], [3.142, 3.358, 11.191], [8.252, 0.441, 10.423], [8.797, 4.752, 7.308], [9.935, 8.905, 15.235], [0.943, 5.735, 9.498], [2.145, 7.383, 7.737], [10.11, 0.345, 8.43], [7.029, 5.405, 10.535], [9.626, 8.431, 11.928], [3.363, 3.425, 9.602], [0.971, 0.713, 7.667], [4.201, 2.12, 5.671], [4.209, 0.537, 5.309], [8.827, 8.846, 5.762], [4.605, 2.838, 11.658], [8.718, 10.215, 9.035], [0.707, 1.694, 6.384], [6.186, 9.282, 5.742], [2.077, 8.446, 6.505], [9.853, 7.606, 6.072], [4.667, 9.713, 6.13], [5.105, 1.293, 11.522], [4.279, 8.239, 11.971], [7.573, 4.239, 11.513], [6.776, 4.771, 9.046], [0.854, 7.152, 8.702], [8.981, 3.504, 11.106], [7.365, 2.613, 7.376], [8.283, 6.45, 10.542], [4.688, 10.034, 7.719], [3.242, 9.614, 9.971], [0.961, 6.674, 12.004], [0.819, 8.258, 9.891], [3.908, 0.329, 12.178], [10.065, 7.369, 7.699], [2.804, 2.816, 5.098], [7.881, 3.848, 8.294], [5.248, 0.742, 9.992], [8.095, 0.877, 12.014], [1.689, 9.894, 7.109], [1.978, 3.761, 7.375], [10.339, 4.328, 11.415], [5.54, 8.533, 9.667], [3.549, 8.567, 5.829], [7.71, 10.076, 7.766], [3.249, 9.451, 11.587], [1.036, 5.354, 11.089], [2.926, 2.761, 8.244], [8.186, 3.61, 5.08], [1.425, 3.113, 5.99], [1.791, 0.424, 14.298], [8.396, 8.014, 10.958], [5.69, 6.194, 10.993], [5.591, 7.81, 11.127], [9.043, 2.198, 12.036], [2.12, 2.344, 12.019], [0.663, 8.171, 11.507], [9.304, 6.249, 5.336], [7.235, 2.443, 5.754], [7.643, 9.903, 6.155], [7.726, 0.898, 5.464], [8.839, 3.25, 9.492], [2.501, 4.789, 11.517], [0.268, 4.088, 5.419], [0.856, 7.983, 5.521], [8.299, 4.891, 24.868], [7.508, 8.633, 16.694], [1.755, 3.138, 24.492], [3.66, 1.148, 16.7], [8.296, 1.392, 24.863], [0.283, 10.139, 23.106], [9.67, 8.388, 23.393], [4.711, 3.599, 16.095], [0.549, 6.745, 20.072], [0.281, 3.14, 23.104], [8.157, 10.155, 20.704], [7.042, 6.452, 18.984], [9.266, 1.446, 21.264], [3.006, 10.146, 22.908], [1.339, 0.35, 20.315], [1.755, 10.139, 24.494], [1.756, 6.638, 24.488], [7.006, 6.639, 24.496], [4.027, 1.458, 21.177], [8.017, 3.01, 20.799], [4.421, 8.391, 23.39], [0.245, 1.424, 18.993], [3.05, 8.391, 24.86], [3.077, 10.002, 20.847], [2.838, 7.025, 20.726], [4.513, 6.379, 19.499], [7.002, 3.138, 24.492], [4.273, 8.392, 21.305], [3.005, 9.785, 17.543], [2.809, 3.121, 16.973], [0.606, 1.39, 24.92], [4.423, 4.597, 21.246], [3.05, 4.888, 24.858], [9.669, 1.389, 23.392], [5.235, 1.616, 19.299], [5.858, 8.393, 24.92], [5.531, 3.138, 23.102], [2.53, 8.478, 19.162], [5.563, 6.022, 16.752], [9.497, 4.587, 21.087], [0.409, 8.881, 19.714], [3.008, 6.641, 22.904], [1.142, 10.267, 17.859], [5.534, 6.641, 23.106], [4.417, 1.388, 23.392], [0.608, 4.892, 24.918], [1.655, 8.539, 21.39], [8.257, 10.139, 22.909], [7.004, 10.139, 24.492], [9.667, 4.89, 23.393], [8.3, 8.389, 24.866], [2.942, 3.267, 20.806], [0.608, 8.386, 24.919], [8.0, 2.474, 17.147], [8.189, 10.039, 15.24], [9.427, 10.318, 19.179], [6.953, 4.951, 21.286], [1.096, 2.468, 17.528], [4.153, 10.468, 19.085], [8.256, 6.639, 22.91], [0.284, 6.638, 23.098], [5.857, 4.889, 24.917], [6.828, 9.232, 19.394], [6.832, 2.669, 15.328], [4.42, 4.889, 23.388], [5.855, 1.388, 24.919], [3.002, 3.135, 22.905], [3.048, 1.391, 24.868], [3.808, 6.549, 14.803], [8.253, 3.143, 22.908], [2.277, 8.122, 16.363], [5.536, 10.14, 23.1], [6.755, 1.39, 20.603], [9.442, 8.681, 21.161], [6.492, 8.13, 18.03], [4.641, 8.341, 17.242], [6.188, 0.017, 15.232], [2.22, 5.1, 20.256], [6.309, 3.65, 19.187], [6.465, 5.245, 14.184], [0.386, 7.824, 16.282], [6.295, 4.55, 15.704], [6.295, 1.498, 17.576], [0.206, 6.277, 15.656], [5.375, 1.478, 15.726], [8.454, 10.487, 13.302], [6.521, 1.221, 12.226], [2.086, 3.085, 14.958], [8.925, 1.031, 16.264], [5.961, 5.323, 19.884], [2.56, 1.834, 13.788], [0.994, 3.057, 20.158], [7.823, 4.493, 16.679], [10.262, 7.836, 17.924], [10.319, 4.854, 18.266], [7.004, 8.362, 11.742], [3.819, 6.695, 16.467], [3.681, 2.913, 18.908], [4.298, 1.79, 14.173], [8.908, 2.596, 18.937], [2.865, 5.32, 17.111], [0.312, 4.968, 19.863]]}, "structure_after_r2SCAN": {"cell_angstrom": [10.5, 10.5, 30.0], "elements": "O O O Si O O Si Si O O O O O O Si O O Si Si O O O Si O O Si Si Si Si O O O Si Si O O O O O O O O O Si O Si O O O O O O Si Si Si O Si O Si O Si O O Si O Si Si O O O O O O O Hf O O O Hf O O O Hf O O O O Hf Hf Hf O Hf Hf Hf O Hf Hf O Hf O Hf Hf O O O Hf Hf O O O O O Hf O O O Hf O O O Hf Hf O Hf O Hf Hf O O O O O O O O O Hf O O O O O O O O O Ti O O O O O Mo Mo O O Ti O O O O Mo Mo O O O O O Mo O O O O Mo", "tags": "001010111011001110000110000011110101011110001100110011000111111100001100212122211211121222112121112111212212211112122212222121111112221122221212111111111111111111111111111111", "positions_angstrom": [[1.993, 1.491, 8.674], [4.124, 2.274, 7.277], [1.839, 9.236, 12.137], [9.264, 4.665, 5.753], [8.736, 8.695, 9.543], [5.684, 2.677, 5.246], [4.757, 9.902, 9.286], [3.234, 3.407, 11.181], [8.285, 0.456, 10.404], [8.797, 4.752, 7.308], [10.226, 9.254, 15.193], [0.974, 5.745, 9.494], [2.145, 7.383, 7.737], [10.11, 0.345, 8.43], [7.103, 5.434, 10.551], [9.712, 8.469, 11.924], [3.375, 3.433, 9.587], [0.971, 0.713, 7.667], [4.201, 2.12, 5.671], [4.209, 0.537, 5.309], [8.827, 8.846, 5.762], [4.723, 2.904, 11.577], [8.728, 10.214, 9.027], [0.707, 1.694, 6.384], [6.186, 9.282, 5.742], [2.077, 8.446, 6.505], [9.853, 7.606, 6.072], [4.667, 9.713, 6.13], [5.206, 1.347, 11.49], [4.364, 8.294, 11.978], [7.662, 4.263, 11.512], [6.813, 4.794, 9.067], [0.854, 7.152, 8.702], [9.063, 3.533, 11.078], [7.365, 2.613, 7.376], [8.363, 6.471, 10.565], [4.688, 10.034, 7.719], [3.311, 9.666, 9.996], [1.041, 6.709, 11.992], [0.869, 8.274, 9.881], [4.027, 0.388, 12.189], [10.065, 7.369, 7.699], [2.804, 2.816, 5.098], [7.881, 3.848, 8.294], [5.323, 0.782, 9.961], [8.187, 0.918, 11.983], [1.689, 9.894, 7.109], [1.978, 3.761, 7.375], [10.426, 4.344, 11.398], [5.611, 8.575, 9.678], [3.549, 8.567, 5.829], [7.71, 10.076, 7.766], [3.339, 9.511, 11.611], [1.112, 5.384, 11.084], [2.926, 2.761, 8.244], [8.186, 3.61, 5.08], [1.425, 3.113, 5.99], [2.122, 0.593, 14.487], [8.472, 8.037, 10.978], [5.769, 6.236, 11.0], [5.672, 7.852, 11.14], [9.157, 2.217, 11.983], [2.265, 2.402, 12.073], [0.748, 8.211, 11.501], [9.304, 6.249, 5.336], [7.235, 2.443, 5.754], [7.643, 9.903, 6.155], [7.726, 0.898, 5.464], [8.878, 3.268, 9.469], [2.593, 4.843, 11.49], [0.268, 4.088, 5.419], [0.856, 7.983, 5.521], [8.663, 5.475, 24.794], [7.811, 9.04, 16.745], [2.119, 3.723, 24.418], [3.983, 1.625, 16.663], [8.661, 1.976, 24.79], [0.647, 10.724, 23.033], [10.034, 8.973, 23.319], [5.005, 4.008, 15.934], [0.934, 7.306, 20.045], [0.645, 3.725, 23.031], [8.504, 10.731, 20.654], [7.358, 7.003, 18.937], [9.638, 2.035, 21.166], [3.37, 10.73, 22.835], [1.678, 0.907, 20.27], [2.119, 10.724, 24.42], [2.12, 7.222, 24.414], [7.37, 7.223, 24.422], [4.394, 2.028, 21.101], [8.365, 3.577, 20.716], [4.786, 8.975, 23.316], [0.565, 1.974, 18.969], [3.414, 8.976, 24.786], [3.424, 10.564, 20.783], [3.194, 7.583, 20.678], [4.837, 6.951, 19.383], [7.366, 3.723, 24.419], [4.63, 8.962, 21.231], [3.304, 10.267, 17.483], [3.12, 3.587, 16.903], [0.971, 1.974, 24.846], [4.781, 5.195, 21.161], [3.414, 5.473, 24.784], [10.033, 1.974, 23.319], [5.574, 2.129, 19.225], [6.222, 8.977, 24.846], [5.895, 3.722, 23.028], [2.861, 9.03, 19.113], [5.862, 6.407, 16.593], [9.845, 5.156, 21.011], [0.748, 9.435, 19.664], [3.372, 7.225, 22.83], [1.476, 10.818, 17.836], [5.898, 7.225, 23.032], [4.781, 1.973, 23.319], [0.972, 5.476, 24.844], [2.018, 9.111, 21.34], [8.621, 10.724, 22.835], [7.369, 10.724, 24.418], [10.031, 5.474, 23.319], [8.664, 8.974, 24.792], [3.292, 3.824, 20.729], [0.973, 8.971, 24.845], [8.372, 2.92, 16.998], [8.466, 10.348, 15.261], [9.75, 10.872, 19.116], [7.304, 5.491, 21.207], [1.395, 3.008, 17.473], [4.488, 10.994, 19.003], [8.62, 7.224, 22.836], [0.648, 7.223, 23.024], [6.221, 5.474, 24.843], [7.132, 9.812, 19.393], [7.144, 3.055, 15.188], [4.784, 5.473, 23.314], [6.22, 1.973, 24.845], [3.367, 3.719, 22.831], [3.412, 1.975, 24.794], [4.118, 7.179, 14.718], [8.617, 3.727, 22.834], [2.56, 8.566, 16.368], [5.9, 10.725, 23.026], [7.11, 1.966, 20.531], [9.787, 9.253, 21.101], [6.764, 8.644, 18.097], [4.961, 8.792, 17.192], [6.476, 0.392, 15.286], [2.573, 5.65, 20.22], [6.59, 4.219, 19.098], [6.708, 5.636, 14.017], [0.695, 8.228, 16.278], [6.587, 4.938, 15.542], [6.649, 2.032, 17.512], [0.513, 6.66, 15.71], [5.699, 1.892, 15.67], [8.572, 10.551, 13.27], [6.62, 1.282, 12.197], [2.374, 3.343, 14.889], [9.223, 1.419, 16.131], [6.261, 5.853, 19.835], [2.819, 1.994, 13.84], [1.35, 3.621, 20.1], [8.14, 4.913, 16.479], [10.562, 8.353, 17.91], [10.67, 5.419, 18.226], [7.084, 8.396, 11.756], [4.18, 7.176, 16.388], [4.008, 3.425, 18.83], [4.578, 1.997, 14.099], [9.206, 3.122, 18.82], [3.214, 5.765, 16.958], [0.674, 5.534, 19.818]]}, "run_times": ["melt and quench of 2 cells with the learned potential PET-MAD, 64 runs (174 atoms): 2,381 to 6,620 s each on 4 vCPUs (AMD EPYC, Intel Xeon).", "r²SCAN relaxation, 127 runs (174 atoms): 99 to 1,526 s each on 16 vCPUs (AMD EPYC, Intel Xeon).", "HSE06 single point, 4 runs (174 atoms): 614 to 946 s each on 16 vCPUs (AMD EPYC, Intel Xeon)."]}